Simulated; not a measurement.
{"series": "Wet etching of Si(OH)₃–SiH(SiH₃)₂, with 3 further water molecules", "what_changes": "the etchant", "about": "These values are gathered from the members' own records, and the series may have further members that aren't given here. A pair of members is compared in the methods that have both. The methods disagree on it if two put it in opposite orders, each by more than any stated margin, and it's otherwise too close to tell if one is within that margin. Signs are counted likewise. A percentage is null where the mean size is within the margin. Agreement between methods doesn't show that they're right.", "quantities": [{"quantity": "the free-energy barrier at 25 °C, in kJ/mol, as the largest rise from the separate reactants, their complex or an intermediate", "methods_and_checks": ["Each cluster is a free molecule, whose name gives the bond that breaks after a dash, or as atoms 1 and 2 of its SMILES, and one step's rate isn't a film's etch rate. The functionals' values are def2-TZVPD single points by PySCF 2.15.1, in SMD water unless another continuum is named, on B3LYP-D4's structures, which a learned potential proposed, and with B3LYP-D4's vibrations. Any CCSD(T) is Psi4 1.11's DLPNO, with MP2's correction to the basis limit and ωB97M-V's solvation. The separate reactants are the cluster alone, and the etchant with its waters, each at 1 mol/L but for water, which is pure. Every method's barrier is along the path whose top is the lowest found by ωB97M-V, though it may start from a minimum beside that path, and every method's highest free energy is on that same path, which needn't be the lowest by the other methods. These calculations missed their check against measurements. ωB97M-V's barriers are 13 kJ/mol (17%) off on average for molecules in water, and order 49 of 53 clearly different pairs rightly, but its differences are about as far off as the measured ones are large. Against films' etch rates it's 27 kJ/mol (30%) off for Si, Ge and their compounds, and 44 (54%) too low for metals' oxides. It orders only 24 of 35 clear pairs of films rightly, and wrongly makes nitride faster than silica in dilute HF, and Ge slower than Si in H₂O₂.", {"for": ["OH⁻"], "about": "Water's own path also runs in such a bath, so a barrier above water's doesn't mean that this etchant slows the step."}, {"for": ["H₂O₂, as an oxidant", "HO₂⁻, as an oxidant", "peracetic acid, as an oxidant"], "about": "In our oxidations by peroxides, ωB97M-V is on average 14 kJ/mol (about 12% of the barrier) above CCSD(T) at 100 highest saddles whose O–O is over 1.7 Å, by up to 49, but on average level with it at 292 shorter ones. So a barrier with a long O–O is probably too high, and its choice between two mechanisms with unlike O–O lengths is unreliable."}, {"for": ["H₂O₂, as an oxidant", "HO₂⁻, as an oxidant", "peracetic acid, as an oxidant"], "about": "The products' complex is the lowest oxidised form that was found, which may lie further steps beyond the last saddle."}], "members": [{"member": "water", "note": "Associative.", "ωB97M-V": 85.6, "PBE0-D3(BJ)": 79.7, "r²SCAN-D4": 74.2, "LC-ωPBE-D3(BJ)": 98.4, "ωB97M-V in C-PCM": 92.4}, {"member": "OH⁻", "note": "Associative.", "ωB97M-V": 51.0, "PBE0-D3(BJ)": 60.5, "r²SCAN-D4": 55.2, "LC-ωPBE-D3(BJ)": 52.8, "ωB97M-V in C-PCM": 49.4}, {"member": "HF", "note": "Associative.", "ωB97M-V": 60.9, "PBE0-D3(BJ)": 60.7, "r²SCAN-D4": 57.3, "LC-ωPBE-D3(BJ)": 80.3, "ωB97M-V in C-PCM": 72.1}, {"member": "F⁻", "note": "Associative.", "ωB97M-V": 37.4, "PBE0-D3(BJ)": 44.3, "r²SCAN-D4": 35.2, "LC-ωPBE-D3(BJ)": 51.3, "ωB97M-V in C-PCM": 35.0}, {"member": "HF₂⁻", "note": "Associative.", "ωB97M-V": 55.8, "PBE0-D3(BJ)": 57.0, "r²SCAN-D4": 50.5, "LC-ωPBE-D3(BJ)": 77.9, "ωB97M-V in C-PCM": 52.9}, {"member": "H₂O₂, as an oxidant", "note": "Oxidation in several steps.", "ωB97M-V": 103.0, "PBE0-D3(BJ)": 88.0, "r²SCAN-D4": 61.8, "LC-ωPBE-D3(BJ)": 125.3, "ωB97M-V in C-PCM": 101.1}, {"member": "HO₂⁻, as an oxidant", "note": "Oxidation in several steps.", "ωB97M-V": 35.3, "PBE0-D3(BJ)": 43.5, "r²SCAN-D4": 36.2, "LC-ωPBE-D3(BJ)": 60.7, "ωB97M-V in C-PCM": 34.3}, {"member": "peracetic acid, as an oxidant", "note": "Oxidation in several steps.", "ωB97M-V": 68.3, "PBE0-D3(BJ)": 67.5, "r²SCAN-D4": 58.8, "LC-ωPBE-D3(BJ)": 84.4, "ωB97M-V in C-PCM": 76.3}], "agreement": {"margin": 4.0, "all methods": {"on_each_member's_sign": {"agree": 8, "disagree": 0}, "on_each_pair's_order": {"agree": 18, "disagree": 3, "too_close_to_tell": 7}}, "PBE0-D3(BJ) against ωB97M-V": {"on_each_member's_sign": {"agree": 8, "disagree": 0}, "on_each_pair's_order": {"agree": 24, "disagree": 0, "too_close_to_tell": 4}, "mean_difference": 0.488, "mean_absolute_difference_as_percent_of_the_mean_size": 9.6, "mean_absolute_difference_in_changes_between_members_as_percent_of_their_mean_size": 34.5}, "r²SCAN-D4 against ωB97M-V": {"on_each_member's_sign": {"agree": 8, "disagree": 0}, "on_each_pair's_order": {"agree": 21, "disagree": 2, "too_close_to_tell": 5}, "mean_difference": -8.51, "mean_absolute_difference_as_percent_of_the_mean_size": 15.7, "mean_absolute_difference_in_changes_between_members_as_percent_of_their_mean_size": 52.2}, "LC-ωPBE-D3(BJ) against ωB97M-V": {"on_each_member's_sign": {"agree": 8, "disagree": 0}, "on_each_pair's_order": {"agree": 24, "disagree": 1, "too_close_to_tell": 3}, "mean_difference": 16.7, "mean_absolute_difference_as_percent_of_the_mean_size": 26.9, "mean_absolute_difference_in_changes_between_members_as_percent_of_their_mean_size": 31.2}, "ωB97M-V in C-PCM against ωB97M-V": {"on_each_member's_sign": {"agree": 8, "disagree": 0}, "on_each_pair's_order": {"agree": 26, "disagree": 0, "too_close_to_tell": 2}, "mean_difference": 2.03, "mean_absolute_difference_as_percent_of_the_mean_size": 7.2, "mean_absolute_difference_in_changes_between_members_as_percent_of_their_mean_size": 23.0}}}, {"quantity": "the path's highest free energy above the separate reactants at 25 °C, in kJ/mol", "methods_and_checks": ["Each cluster is a free molecule, whose name gives the bond that breaks after a dash, or as atoms 1 and 2 of its SMILES, and one step's rate isn't a film's etch rate. The functionals' values are def2-TZVPD single points by PySCF 2.15.1, in SMD water unless another continuum is named, on B3LYP-D4's structures, which a learned potential proposed, and with B3LYP-D4's vibrations. Any CCSD(T) is Psi4 1.11's DLPNO, with MP2's correction to the basis limit and ωB97M-V's solvation. The separate reactants are the cluster alone, and the etchant with its waters, each at 1 mol/L but for water, which is pure. Every method's barrier is along the path whose top is the lowest found by ωB97M-V, though it may start from a minimum beside that path, and every method's highest free energy is on that same path, which needn't be the lowest by the other methods. These calculations missed their check against measurements. ωB97M-V's barriers are 13 kJ/mol (17%) off on average for molecules in water, and order 49 of 53 clearly different pairs rightly, but its differences are about as far off as the measured ones are large. Against films' etch rates it's 27 kJ/mol (30%) off for Si, Ge and their compounds, and 44 (54%) too low for metals' oxides. It orders only 24 of 35 clear pairs of films rightly, and wrongly makes nitride faster than silica in dilute HF, and Ge slower than Si in H₂O₂.", {"for": ["OH⁻"], "about": "Water's own path also runs in such a bath, so a barrier above water's doesn't mean that this etchant slows the step."}, {"for": ["H₂O₂, as an oxidant", "HO₂⁻, as an oxidant", "peracetic acid, as an oxidant"], "about": "In our oxidations by peroxides, ωB97M-V is on average 14 kJ/mol (about 12% of the barrier) above CCSD(T) at 100 highest saddles whose O–O is over 1.7 Å, by up to 49, but on average level with it at 292 shorter ones. So a barrier with a long O–O is probably too high, and its choice between two mechanisms with unlike O–O lengths is unreliable."}, {"for": ["H₂O₂, as an oxidant", "HO₂⁻, as an oxidant", "peracetic acid, as an oxidant"], "about": "The products' complex is the lowest oxidised form that was found, which may lie further steps beyond the last saddle."}], "members": [{"member": "water", "ωB97M-V": 85.6, "PBE0-D3(BJ)": 79.7, "r²SCAN-D4": 74.2, "LC-ωPBE-D3(BJ)": 98.4, "ωB97M-V in C-PCM": 92.4}, {"member": "OH⁻", "ωB97M-V": 34.1, "PBE0-D3(BJ)": 40.0, "r²SCAN-D4": 31.2, "LC-ωPBE-D3(BJ)": 42.5, "ωB97M-V in C-PCM": 30.8}, {"member": "HF", "ωB97M-V": 60.9, "PBE0-D3(BJ)": 60.7, "r²SCAN-D4": 57.3, "LC-ωPBE-D3(BJ)": 80.3, "ωB97M-V in C-PCM": 72.1}, {"member": "F⁻", "ωB97M-V": 37.4, "PBE0-D3(BJ)": 44.3, "r²SCAN-D4": 35.2, "LC-ωPBE-D3(BJ)": 51.3, "ωB97M-V in C-PCM": 35.0}, {"member": "HF₂⁻", "ωB97M-V": 55.8, "PBE0-D3(BJ)": 57.0, "r²SCAN-D4": 50.5, "LC-ωPBE-D3(BJ)": 77.9, "ωB97M-V in C-PCM": 52.9}, {"member": "H₂O₂, as an oxidant", "ωB97M-V": 103.0, "PBE0-D3(BJ)": 88.0, "r²SCAN-D4": 61.8, "LC-ωPBE-D3(BJ)": 125.3, "ωB97M-V in C-PCM": 101.1}, {"member": "HO₂⁻, as an oxidant", "ωB97M-V": 29.6, "PBE0-D3(BJ)": 33.8, "r²SCAN-D4": 23.7, "LC-ωPBE-D3(BJ)": 58.4, "ωB97M-V in C-PCM": 23.8}, {"member": "peracetic acid, as an oxidant", "ωB97M-V": 68.3, "PBE0-D3(BJ)": 67.5, "r²SCAN-D4": 58.8, "LC-ωPBE-D3(BJ)": 84.4, "ωB97M-V in C-PCM": 76.3}], "agreement": {"margin": 4.0, "all methods": {"on_each_member's_sign": {"agree": 8, "disagree": 0}, "on_each_pair's_order": {"agree": 21, "disagree": 3, "too_close_to_tell": 4}}, "PBE0-D3(BJ) against ωB97M-V": {"on_each_member's_sign": {"agree": 8, "disagree": 0}, "on_each_pair's_order": {"agree": 26, "disagree": 0, "too_close_to_tell": 2}, "mean_difference": -0.462, "mean_absolute_difference_as_percent_of_the_mean_size": 8.4, "mean_absolute_difference_in_changes_between_members_as_percent_of_their_mean_size": 26.3}, "r²SCAN-D4 against ωB97M-V": {"on_each_member's_sign": {"agree": 8, "disagree": 0}, "on_each_pair's_order": {"agree": 24, "disagree": 1, "too_close_to_tell": 3}, "mean_difference": -10.2, "mean_absolute_difference_as_percent_of_the_mean_size": 17.3, "mean_absolute_difference_in_changes_between_members_as_percent_of_their_mean_size": 38.4}, "LC-ωPBE-D3(BJ) against ωB97M-V": {"on_each_member's_sign": {"agree": 8, "disagree": 0}, "on_each_pair's_order": {"agree": 24, "disagree": 2, "too_close_to_tell": 2}, "mean_difference": 18.0, "mean_absolute_difference_as_percent_of_the_mean_size": 30.3, "mean_absolute_difference_in_changes_between_members_as_percent_of_their_mean_size": 25.1}, "ωB97M-V in C-PCM against ωB97M-V": {"on_each_member's_sign": {"agree": 8, "disagree": 0}, "on_each_pair's_order": {"agree": 27, "disagree": 0, "too_close_to_tell": 1}, "mean_difference": 1.21, "mean_absolute_difference_as_percent_of_the_mean_size": 8.9, "mean_absolute_difference_in_changes_between_members_as_percent_of_their_mean_size": 23.6}}}, {"quantity": "the free energy of the whole reaction with the neutral reagent, between separate molecules with no explicit water at 25 °C, in kJ/mol", "methods_and_checks": ["Each cluster is a free molecule, whose name gives the bond that breaks after a dash, or as atoms 1 and 2 of its SMILES, and one step's rate isn't a film's etch rate. The functionals' values are def2-TZVPD single points by PySCF 2.15.1, in SMD water unless another continuum is named, on B3LYP-D4's structures, which a learned potential proposed, and with B3LYP-D4's vibrations. Any CCSD(T) is Psi4 1.11's DLPNO, with MP2's correction to the basis limit and ωB97M-V's solvation. The separate reactants are the cluster alone, and the etchant with its waters, each at 1 mol/L but for water, which is pure.", "Against eight measured equilibria, ωB97M-V's net reactions are 28 kJ/mol (109%) too favourable for the four in which HF replaces a borate's OH, and 6 (47%) off on average for the rest.", {"for": ["HF"], "about": "Against the NBS tables (Wagman et al., J. Phys. Chem. Ref. Data 11, Suppl. 2, 1982), ωB97M-V in SMD hydrates a lone HF 14 kJ/mol (43%) too weakly, and a water 4 kJ/mol (16%) too strongly, which by itself makes the side with HF too high."}], "members": [{"member": "water", "ωB97M-V": -120.3, "PBE0-D3(BJ)": -100.6, "r²SCAN-D4": -115.2, "LC-ωPBE-D3(BJ)": -105.4, "CCSD(T)": -117.4, "ωB97M-V in C-PCM": -124.3}, {"member": "HF", "ωB97M-V": -154.5, "PBE0-D3(BJ)": -133.4, "r²SCAN-D4": -151.4, "LC-ωPBE-D3(BJ)": -138.5, "CCSD(T)": -152.5, "ωB97M-V in C-PCM": -156.1}, {"member": "H₂O₂, as an oxidant", "ωB97M-V": -519.7, "PBE0-D3(BJ)": -494.8, "r²SCAN-D4": -509.5, "LC-ωPBE-D3(BJ)": -509.3, "CCSD(T)": -529.1, "ωB97M-V in C-PCM": -521.4}, {"member": "peracetic acid, as an oxidant", "ωB97M-V": -523.0, "PBE0-D3(BJ)": -495.8, "r²SCAN-D4": -503.4, "LC-ωPBE-D3(BJ)": -513.7, "CCSD(T)": -529.7, "ωB97M-V in C-PCM": -522.8}], "agreement": {"margin": 4.0, "all methods": {"on_each_member's_sign": {"agree": 4, "disagree": 0}, "on_each_pair's_order": {"agree": 5, "disagree": 1}}, "PBE0-D3(BJ) against ωB97M-V": {"on_each_member's_sign": {"agree": 4, "disagree": 0}, "on_each_pair's_order": {"agree": 5, "disagree": 0, "too_close_to_tell": 1}, "mean_difference": 23.2, "mean_absolute_difference_as_percent_of_the_mean_size": 7.1, "mean_absolute_difference_in_changes_between_members_as_percent_of_their_mean_size": 1.7}, "r²SCAN-D4 against ωB97M-V": {"on_each_member's_sign": {"agree": 4, "disagree": 0}, "on_each_pair's_order": {"agree": 5, "disagree": 0, "too_close_to_tell": 1}, "mean_difference": 9.5, "mean_absolute_difference_as_percent_of_the_mean_size": 2.9, "mean_absolute_difference_in_changes_between_members_as_percent_of_their_mean_size": 3.5}, "LC-ωPBE-D3(BJ) against ωB97M-V": {"on_each_member's_sign": {"agree": 4, "disagree": 0}, "on_each_pair's_order": {"agree": 5, "disagree": 0, "too_close_to_tell": 1}, "mean_difference": 12.6, "mean_absolute_difference_as_percent_of_the_mean_size": 3.8, "mean_absolute_difference_in_changes_between_members_as_percent_of_their_mean_size": 1.6}, "CCSD(T) against ωB97M-V": {"on_each_member's_sign": {"agree": 4, "disagree": 0}, "on_each_pair's_order": {"agree": 5, "disagree": 0, "too_close_to_tell": 1}, "mean_difference": -2.8, "mean_absolute_difference_as_percent_of_the_mean_size": 1.6, "mean_absolute_difference_in_changes_between_members_as_percent_of_their_mean_size": 2.9}, "ωB97M-V in C-PCM against ωB97M-V": {"on_each_member's_sign": {"agree": 4, "disagree": 0}, "on_each_pair's_order": {"agree": 5, "disagree": 0, "too_close_to_tell": 1}, "mean_difference": -1.77, "mean_absolute_difference_as_percent_of_the_mean_size": 0.6, "mean_absolute_difference_in_changes_between_members_as_percent_of_their_mean_size": 0.8}}}]}